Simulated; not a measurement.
{"formula": "FeC6N2H4Br2", "space_group": "Pmc2_1", "property": "relaxed structure and formation energy", "method": {"name": "r²SCAN+rVV10", "program": "dft", "known_error": "On molecular and organic crystals with hydrogen in our tests, none with a Hubbard U, it put 14 formation energies 0.1 eV per atom below their measured enthalpies, and made volumes 5% too small, on average. Its competing phases and elements may have used one too. Put on one zero, their energies agreed within 0.13 meV per atom in nine of ten, but about one magnetic run in fifty ended in another state."}, "notes": ["The hull is built from a list of measured and predicted phases of these elements, in the same method. Most of those were relaxed by a learned potential and then loosely by DFT, which in a few left the potential's cell as it was.", "In our tests the cohesive energies of 22 transition metals missed by 0.4 eV per atom on average, and a compound carries its elements' errors in proportion.", "The formation energy leaves out zero-point energy, which matters with so much hydrogen.", "An organic compound can lie far above the hull and still keep, since its bonds change only over high barriers.", "A label such as C1 counts that element's sites, in the structure's order.", "Our list of phases has no other structure of this formula, so none was compared.", "Its gap is called direct or indirect in the zone of the magnetic cell, which is twice as large as the crystal's primitive cell and folds its bands.", "Without a U, the gap in r²SCAN+rVV10 of a compound with moments on an open d shell can be several times too narrow.", "r²SCAN+rVV10 can choose the wrong magnetic order, or give one to a crystal that really has none."], "structure": {"cell": {"a": 3.69, "b": 7.181, "c": 16.145}, "sites": [["Fe", "2a", 0, 0.1024, 0], ["C", "2a", 0, 0.1438, 0.3351], ["C", "2a", 0, 0.1616, 0.1857], ["C", "2a", 0, 0.2525, 0.2621], ["C", "2a", 0, 0.4476, 0.2646], ["C", "2a", 0, 0.4412, 0.1161], ["C", "2a", 0, 0.4592, 0.6898], ["N", "2a", 0, 0.0512, 0.3936], ["N", "2a", 0, 0.2538, 0.1139], ["H", "2a", 0, 0.0113, 0.1821], ["H", "2a", 0, 0.3088, 0.6872], ["H", "2a", 0, 0.488, 0.5569], ["H", "2a", 0, 0.521, 0.3232], ["Br", "2b", 0.5, 0.1222, 0.5585], ["Br", "2b", 0.5, 0.322, 0.9398]], "relaxed_in": "r²SCAN+rVV10", "before_relaxation": {"source": "a measured one from the Crystallography Open Database", "space_group": "Pmc2_1", "cell": {"a": 3.772, "b": 7.251, "c": 16.31}, "sites": [["Fe", "2a", 0, 0.1068, 0], ["C", "2a", 0, 0.1563, 0.338], ["C", "2a", 0, 0.1684, 0.1863], ["C", "2a", 0, 0.2532, 0.2611], ["C", "2a", 0, 0.4387, 0.263], ["C", "2a", 0, 0.447, 0.1174], ["C", "2a", 0, 0.4615, 0.6912], ["N", "2a", 0, 0.0717, 0.3975], ["N", "2a", 0, 0.2619, 0.1166], ["H", "2a", 0, 0.0361, 0.1844], ["H", "2a", 0, 0.3258, 0.6928], ["H", "2a", 0, 0.4806, 0.5665], ["H", "2a", 0, 0.4953, 0.3166], ["Br", "2b", 0.5, 0.1134, 0.5585], ["Br", "2b", 0.5, 0.3154, 0.9363]]}}, "values": {"formation_energy_eV_per_atom": -0.081, "energy_above_hull_meV_per_atom": 243, "cohesive_energy_eV_per_atom": 4.95, "band_gap_eV": 0.99, "gap_is_direct": false, "least_direct_gap_eV": 1.02, "density_g_per_cm3": 2.48, "volume_Å3_per_atom": 14.26, "magnetic_order": "antiferromagnetic", "kind_of_order_is_decided_in_this_method": true, "net_moment_μB_per_formula_unit": 0.0, "dimensions_of_bonding": 2, "is_polar": true, "nearest_neighbours_Å": {"C–H": 1.08, "C–N": 1.15, "C–C": 1.38, "Fe–N": 2.04, "Fe–Br": 2.61}, "neighbours": {"Fe": "2 N at 2.04 and 2.14 Å (178° apart) and 4 Br (2 at 2.61 and 2 at 2.63 Å) [FeN₂Br₄ octahedron]", "C1": "1 N at 1.15 Å and 1 C at 1.41 Å (N–C–C 178°)", "C2 and C5": "1 H at 1.08 Å, 1 N at 1.33 to 1.35 Å and 1 C at 1.39 to 1.40 Å (N–C–C 122 to 123°)", "C3": "3 C (2 at 1.40 and 1 at 1.41 Å)", "C4 and C6": "1 H at 1.08 Å and 2 C at 1.38 to 1.40 Å (C–C–C 117 to 120°)", "N1": "1 C at 1.15 Å and 1 Fe at 2.04 Å (C–N–Fe 178°)", "N2": "2 C at 1.33 and 1.35 Å (118° apart) and 1 Fe at 2.14 Å", "H1, H2, H3 and H4": "1 C at 1.08 Å", "Br1 and Br2": "2 Fe at 2.61 to 2.63 Å (89 to 90° apart)"}, "shortest_distances_of_other_pairs_Å": {"Fe–Fe": 3.69}, "lowest_mixture_of_other_formulas": [{"formula": "NH4Br", "space_group": "P-43m", "share_of_atoms": 0.4, "formation_energy_eV_per_atom": -0.6, "structure_is_from": "the Materials Project"}, {"formula": "C", "share_of_atoms": 0.4}, {"formula": "FeBr2", "space_group": "P-3m1", "share_of_atoms": 0.1, "formation_energy_eV_per_atom": -0.7, "structure_is_from": "the Materials Project"}, {"formula": "FeN", "space_group": "F-43m", "share_of_atoms": 0.067, "formation_energy_eV_per_atom": -0.187, "structure_is_from": "the Materials Project"}, {"formula": "N2", "space_group": "P4_2/mnm", "share_of_atoms": 0.033, "formation_energy_eV_per_atom": -0.047, "structure_is_from": "the Materials Project"}], "energy_above_that_mixture_meV_per_atom": 243}, "measured": ["Measured at 298 K: a = 3.772 Å, b = 7.251 Å and c = 16.310 Å (Heine et al., CrystEngComm, 2018; COD 7231808). The relaxed volume is 4.1% smaller. In the measured cell, the relaxed fractional coordinates put every atom but H within 0.16 Å of its measured place, and every H within 0.22 Å. A measured place of H is often rough, above all where it was found with X-rays, which hardly see H and put it too near the atom that it is bonded to.", "Measured: volume 14.87 Å³/atom (298 K, diffraction)."], "notes_on_the_results": {"notes": ["DFT reaches this structure both by itself and after a learned potential has taken the relaxation's first steps. No distortion of lower symmetry was looked for, except any that an order of spins or orbitals brings, so the crystal may be unstable against one.", "Through its 2 N and 4 Br, Fe shares edges with 2 Fe. That count leaves out C.", "The strongest bonds, judged by their lengths, form layers, and the shortest contact between those is H–H at 2.30 Å. Between atoms other than H it is C–Br at 3.71 Å.", "The formation energy is relative to ferromagnetic bcc Fe, graphite, N₂ molecules, H₂ molecules and solid Br₂."]}, "run_times": {"relaxation_and_ground_state": ["The learned potential PET-OMat, first guess at the structure, which DFT may not use (30 atoms): 18 s on 4 vCPUs (Intel Xeon).", "r²SCAN+rVV10 single point, 5 runs (30 atoms): from 24 s (20 k-points, spin-polarised) to 76 s (96 k-points, spin-polarised) on 4 vCPUs, summing to 3.9 min.", "r²SCAN+rVV10 single point, 18 runs (spin-polarised, light settings): from 12 s (30 atoms, 40 k-points) to 43 s (60 atoms, 28 k-points) on 16 vCPUs (AMD EPYC), summing to 7.1 min.", "r²SCAN+rVV10 relaxation, 3 runs (30 atoms): from 56 s (24 k-points, spin-polarised, 7 steps) to 2.4 min (40 k-points, spin-polarised, 10 steps) on 4 vCPUs, summing to 4.5 min.", "r²SCAN+rVV10 relaxation, 4 runs: from 12 s (30 atoms, 108 k-points, 2 steps) to 82 s (60 atoms, 48 k-points, spin-polarised, 5 steps) on 16 vCPUs, summing to 2.7 min.", "r²SCAN+rVV10 single point with band energies, 3 runs (60 atoms, 48 k-points, spin-polarised): from 59 s (bands at 6 k-points) to 2.2 min (bands at 50 k-points) on 16 vCPUs (AMD EPYC), summing to 4.5 min.", "Together these used 4.4 vCPU-hours."]}}